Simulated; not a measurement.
{"formula": "LuMn2Si2", "space_group": "I4/mmm", "property": "relaxed structure and formation energy", "method": {"name": "r²SCAN", "program": "dft", "known_error": "On magnetic metals in our tests, it missed measured formation enthalpies by 0.08 eV per atom and volumes by 2% on average. Its competing phases and elements may have used any of our builds. Put on one zero, their energies agreed within 0.13 meV per atom in nine of ten, but about one magnetic run in fifty ended in another state."}, "notes": ["A learned potential took the relaxation's first steps, and DFT finished it. No distortion of lower symmetry was looked for, except any that an order of spins or orbitals brings, so the crystal may be unstable against one.", "The hull is built from a list of measured and predicted phases of these elements, in the same method. Most of those were relaxed by a learned potential and then loosely by DFT, which in a few left the potential's cell as it was.", "In our tests the cohesive energies of 22 transition metals missed by 0.4 eV per atom on average, and a compound carries its elements' errors in proportion.", "The states at the Fermi level are averaged over about 0.1 eV.", "The formation energy is relative to hcp Lu (ferromagnetic in r²SCAN, unlike the real metal; the moments lower that metal by about 25 meV per Lu atom), antiferromagnetic δ-Mn (lower in r²SCAN than its usual form) and diamond Si.", "Our list of phases has no other structure of this formula, so none was compared.", "The relaxed crystal is itself among the listed phases, one from the Materials Project.", "r²SCAN can give a metal moments that are too large, or that the real one lacks, and can choose the wrong order."], "structure": {"cell": {"a": 3.822, "c": 10.395}, "sites": [["Lu", "2a", 0, 0, 0], ["Mn", "4d", 0, 0.5, 0.25], ["Si", "4e", 0, 0, 0.3848]], "relaxed_in": "r²SCAN", "before_relaxation": {"source": "a calculated one from the Materials Project", "space_group": "I4/mmm", "cell": {"a": 3.826, "c": 10.378}, "sites": [["Lu", "2a", 0, 0, 0], ["Mn", "4d", 0, 0.5, 0.25], ["Si", "4e", 0, 0, 0.3844]]}}, "values": {"formation_energy_eV_per_atom": -0.614, "energy_above_hull_meV_per_atom": 0, "cohesive_energy_eV_per_atom": 4.64, "band_gap_eV": 0.0, "states_at_fermi_level_per_eV_per_atom": 0.37, "unenhanced_sommerfeld_coefficient_mJ_per_K2_per_mol_of_atoms": 0.88, "density_g_per_cm3": 7.46, "volume_Å3_per_atom": 15.18, "magnetic_order": "antiferromagnetic", "kind_of_order_is_decided_in_this_method": true, "net_moment_μB_per_formula_unit": 0.0, "dimensions_of_bonding": 3, "is_polar": false, "nearest_neighbours_Å": {"Mn–Si": 2.37, "Lu–Si": 2.96}, "neighbours": {"Lu": "8 Si at 2.96 Å and 8 Mn at 3.23 Å", "Mn": "4 Si at 2.37 Å, 4 Mn at 2.70 Å and 4 Lu at 3.23 Å", "Si": "4 Mn at 2.37 Å, 1 Si at 2.40 Å and 4 Lu at 2.96 Å"}, "shortest_distances_of_other_pairs_Å": {"Lu–Lu": 3.82}, "lowest_mixture_of_other_formulas": [{"formula": "Mn5Si3", "space_group": "P6_3/mcm", "share_of_atoms": 0.533, "formation_energy_eV_per_atom": -0.378, "structure_is_from": "the Materials Project"}, {"formula": "Lu2MnSi2", "space_group": "C2/m", "share_of_atoms": 0.333, "formation_energy_eV_per_atom": -0.751, "structure_is_from": "OQMD"}, {"formula": "LuSi", "space_group": "Cmcm", "share_of_atoms": 0.133, "formation_energy_eV_per_atom": -0.848, "structure_is_from": "the Materials Project"}], "energy_above_that_mixture_meV_per_atom": -49}, "run_times": {"relaxation_and_ground_state": ["The learned potential PET-OMat, first guess at the structure, which DFT may not use (5 atoms): 9 s on 4 vCPUs (Intel Xeon).", "r²SCAN single point, 4 runs (spin-polarised): from 5 s (5 atoms, 147 k-points) to 17 s (10 atoms, 288 k-points, light settings) on 4 vCPUs, summing to 42 s.", "r²SCAN single point (10 atoms, 288 k-points, spin-polarised, light settings): 10 s on 16 vCPUs (AMD EPYC).", "r²SCAN relaxation, 2 runs (spin-polarised): 17 s (5 atoms, 512 k-points, 6 steps) and 39 s (10 atoms, 588 k-points, 4 steps) on 4 vCPUs (AMD EPYC).", "r²SCAN single point, 17 runs: from 5 s (5 atoms, 400 k-points, light settings) to 32 s (5 atoms, 1,125 k-points, spin-polarised) on 4 vCPUs (Intel Xeon), summing to 4.2 min.", "r²SCAN single point (20 atoms, 128 k-points, spin-polarised, light settings): 20 s on 16 vCPUs (Intel Xeon).", "r²SCAN relaxation (5 atoms, 512 k-points, spin-polarised, 6 steps): 38 s on 4 vCPUs (Intel Xeon).", "r²SCAN single point with band energies (10 atoms, 588 k-points, bands at 156 k-points, spin-polarised): 52 s on 4 vCPUs (AMD EPYC).", "Together these used 38 vCPU-minutes."]}}